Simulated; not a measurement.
{"formula": "TaCrMn4", "space_group": "F-43m", "property": "relaxed structure and formation energy", "method": {"name": "r²SCAN", "program": "dft", "known_error": "On magnetic metals in our tests, it missed measured formation enthalpies by 0.08 eV per atom and volumes by 2% on average. Its competing phases and elements may have used any of our builds. Put on one zero, their energies agreed within 0.13 meV per atom in nine of ten, but about one magnetic run in fifty ended in another state."}, "notes": ["A learned potential took the relaxation's first steps, and DFT finished it. No distortion of lower symmetry was looked for, except any that an order of spins or orbitals brings, so the crystal may be unstable against one.", "The values with spin–orbit coupling rest on a further run, with no atom moved and the spins started along c. All the others leave it out.", "The hull is built from a list of measured and predicted phases of these elements, in the same method. Most of those were relaxed by a learned potential and then loosely by DFT, which in a few left the potential's cell as it was.", "In our tests the cohesive energies of 22 transition metals missed by 0.4 eV per atom on average, and a compound carries its elements' errors in proportion.", "The states at the Fermi level are averaged over about 0.1 eV.", "The formation energy is relative to bcc Ta, antiferromagnetic bcc Cr and antiferromagnetic δ-Mn (lower in r²SCAN than its usual form).", "Our list of phases has no other structure of this formula, so none was compared.", "r²SCAN puts the magnetic metals Cr, Fe and Co too low in energy beside many of their compounds, so one that has been made can seem unstable, most of all where that element is among its competing phases. In our tests, the formation energies of CoSb, Co₂P, Zr₂Co, HfCo₂, FeGe, FeSi and Cr₃Si lay about 0.1 to 0.2 eV per atom above measured ones, but those of Pt's alloys with Cr or Fe (CrPt₃, FePt, FePt₃ and Fe₃Pt) lay about as far below.", "r²SCAN can give a metal moments that are too large, or that the real one lacks, and can choose the wrong order."], "caution": "Some of these results are doubtful; see the notes after them.", "values": {"formation_energy_eV_per_atom": 0.112, "energy_above_hull_meV_per_atom": 156, "cohesive_energy_eV_per_atom": 3.95, "band_gap_eV": 0.0, "states_at_fermi_level_per_eV_per_atom": 0.63, "unenhanced_sommerfeld_coefficient_mJ_per_K2_per_mol_of_atoms": 1.49, "density_g_per_cm3": 9.13, "volume_Å3_per_atom": 13.72, "magnetic_order": "antiferromagnetic", "kind_of_order_is_decided_in_this_method": true, "net_moment_μB_per_formula_unit": 0.0, "formation_energy_with_spin_orbit_eV_per_atom": 0.111, "band_gap_with_spin_orbit_eV": 0.0, "states_at_fermi_level_with_spin_orbit_per_eV_per_atom": 0.62, "dimensions_of_bonding": 3, "is_polar": false, "nearest_neighbours_Å": {"Mn–Mn": 2.42, "Cr–Mn": 2.86, "Ta–Mn": 2.86}, "neighbours": {"Ta": "12 Mn at 2.86 Å and 4 Cr at 2.99 Å", "Cr": "12 Mn at 2.86 Å and 4 Ta at 2.99 Å", "Mn": "6 Mn (3 at 2.42 and 3 at 2.46 Å), 3 Cr at 2.86 Å and 3 Ta at 2.86 Å [icosahedron]"}, "lowest_mixture_of_other_formulas": [{"formula": "Mn", "share_of_atoms": 0.5}, {"formula": "TaMn", "space_group": "Pm-3m", "share_of_atoms": 0.333, "formation_energy_eV_per_atom": -0.131, "structure_is_by_analogy": true}, {"formula": "Cr", "share_of_atoms": 0.167}], "energy_above_that_mixture_meV_per_atom": 156}, "structure": {"cell": {"a": 6.906}, "sites": [["Ta", "4a", 0, 0, 0], ["Cr", "4c", 0.25, 0.25, 0.25], ["Mn", "16e", 0.624, 0.624, 0.624]], "relaxed_in": "r²SCAN", "before_relaxation": {"source": "a calculated one from the Alexandria database", "space_group": "F-43m", "cell": {"a": 6.674}, "sites": [["Ta", "4a", 0, 0, 0], ["Cr", "4c", 0.25, 0.25, 0.25], ["Mn", "16e", 0.625, 0.625, 0.625]]}}, "notes_on_the_results": {"notes": ["In its magnetic order, a distortion strains the crystal by up to 0.4% and shifts atoms by up to 0.05 Å, which is averaged out in the structure that is given."]}, "run_times": {"relaxation_and_ground_state": ["The learned potential PET-OMat, first guess at the structure, which DFT may not use (6 atoms): 8 s on 4 vCPUs (Intel Xeon).", "r²SCAN single point, 25 runs: from 5 s (6 atoms, 432 k-points, light settings) to 42 s (12 atoms, 256 k-points, spin-polarised, light settings) on 4 vCPUs (Intel Xeon), summing to 8.3 min.", "r²SCAN single point, 4 runs (12 atoms, spin-polarised): from 13 s (500 k-points) to 27 s (216 k-points, light settings) on 16 vCPUs, summing to 71 s.", "r²SCAN relaxation, 2 runs (6 atoms, 8×8×8 k-mesh, spin-polarised): 18 s (6 steps) and 22 s (7 steps) on 4 vCPUs (Intel Xeon).", "r²SCAN relaxation, 5 runs (spin-polarised): from 10 s (6 atoms, 8×8×8 k-mesh, 8 steps) to 43 s (6 atoms, 8×8×8 k-mesh, 10 steps) on 16 vCPUs, summing to 2.1 min.", "r²SCAN single point, 6 runs (6 atoms, spin-polarised, light settings): from 22 s (432 k-points) to 96 s (8×8×8 k-mesh) on 4 vCPUs (Intel Xeon), summing to 7.5 min.", "r²SCAN single point with band energies (12 atoms, 490 k-points, bands at 129 k-points, spin-polarised): 36 s on 16 vCPUs (Intel Xeon).", "r²SCAN single point with density of states (12 atoms, 108 k-points, 864-point k-mesh for the density of states, spin-polarised): 16 s on 16 vCPUs (AMD EPYC).", "r²SCAN+SOC single point with density of states (12 atoms, 108 k-points, 864-point k-mesh for the density of states): 77 s on 16 vCPUs (Intel Xeon).", "Together these used 2.6 vCPU-hours."]}}